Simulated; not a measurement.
{"formula": "Zr3CoNiCuAl3", "space_group": "P-6", "property": "magnetic ground state among collinear orders", "method": {"name": "r²SCAN", "program": "dft", "known_error": "On metals of V to Ni other than oxides and halides in our tests, it told rightly whether a magnet has a net moment or is an antiferromagnet in 82 of 96, made strong magnets' net moments 14% too large on average, and gave moments to 13 of 22 that have no magnetic order. Its competing phases and elements may have used any of our builds. Put on one zero, their energies agreed within 0.13 meV per atom in nine of ten, but about one magnetic run in fifty ended in another state."}, "notes": ["The moments are spins alone, and a site's is that within a sphere whose radius is about 0.4 of its atom's shortest bond.", "Plain r²SCAN's moments in the antiferromagnetic metals that we tested were about right where the measured ones are large, but 1 to 2 μB too high where those are about 2 μB or less. Plain r²SCAN also gives moments, small or large, to many metals that have no magnetic order."], "caution": "Some of these results are doubtful; see the notes after them.", "structure": {"cell": {"a": 6.93, "c": 3.46}, "sites": [["Zr", "3j", 0.3189, 0.0662, 0], ["Co", "1b", 0, 0, 0.5], ["Ni", "1c", "1/3", "2/3", 0], ["Cu", "1f", "2/3", "1/3", 0.5], ["Al", "3k", 0.0834, 0.6623, 0.5]], "relaxed_in": "r²SCAN", "starting_structure": "a calculated one from the Open Quantum Materials Database"}, "values": {"magnetic_order": "antiferromagnetic", "kind_of_order_is_decided_in_this_method": true, "net_moment_μB_per_formula_unit": 0.0, "site_moments_μB": {"Co": [0.6, -0.6]}, "list_of_orders": [{"order": "the ground state's order (spins opposed in all of the Co–Co pairs at 3.46 Å and half at 6.92 Å)", "energy_meV_per_magnetic_atom": -6.8}, {"order": "spins opposed in all of the Co–Co pairs at 3.46 Å and none at 6.92 Å", "energy_meV_per_magnetic_atom": -3.9}, {"order": "no moments", "energy_meV_per_magnetic_atom": 0}]}, "ground_state": {"method": "r²SCAN", "program": "dft", "energy_above_hull_meV_per_atom": 0}, "notes_on_the_results": {"notes": ["By their coarse meshes of k-points, the list's energies can be several meV off.", "Spins are opposed in all of the Co–Co pairs at 3.46 Å. The spins form alternating (101) layers, 3.0 Å apart. DFT often gives a metal weak moments that the real one lacks, so this one's may not be real.", "This is the lowest state found from six collinear starts. The list's distances and energies, per Co, are from rougher runs with fewer k-points, on the structure relaxed from parallel spins. With the two compared states relaxed and with the full k-points, this state lies 6.7 meV per Co below the state without moments."]}}